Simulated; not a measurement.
{"formula": "ZrNbMoIr", "space_group": "F-43m", "property": "Bader charges", "method": {"name": "r²SCAN, with Bader's analysis of the density", "program": "our DFT code", "known_error": "In our tests on over 100 crystals, our DFT code's and VASP's mean charges of an element differed by 0.01 e in the median, and by about 0.3 e at most, in perchlorates, where our DFT code's match a calculation with all the electrons."}, "notes": ["A Bader charge is not an oxidation state: in a salt it's usually smaller, and in an alloy it also counts how the atoms share the space.", "Our own script averages the atoms' charges, and gives any maximum of the density on a bond between two like atoms of a non-metal or metalloid to those atoms.", "Electrons between the atoms, as in an electride, count as an atom's unless the density has a maximum there.", "The values leave out spin–orbit coupling."], "values": {"mean_charges_e": {"Zr": 1.52, "Nb": 1.03, "Mo": -0.51, "Ir": -2.04}, "mean_basin_volumes_Å3": {"Zr": 12.5, "Nb": 14.1, "Mo": 18.4, "Ir": 23.2}}, "structure": {"cell": {"a": 6.487}, "sites": [["Zr", "4a", 0, 0, 0], ["Nb", "4b", 0.5, 0.5, 0.5], ["Mo", "4c", 0.25, 0.25, 0.25], ["Ir", "4d", 0.75, 0.75, 0.75]], "relaxed_in": "r²SCAN", "starting_structure": "a calculated one from the Alexandria database"}, "ground_state": {"method": "r²SCAN", "program": "our DFT code", "energy_above_hull_meV_per_atom": 62, "magnetic_order": "none"}, "notes_on_the_results": {"notes": ["The remaining notes are on the crystal's structure and ground state.", "Spin–orbit coupling takes the ground state's density of states at the Fermi level from 0.32 to 0.26 per eV per atom."]}, "run_times": {"this_property": ["Our DFT code, r²SCAN single point with Bader charges (4 atoms, 15×15×15 k-mesh): 16 s on 4 vCPUs (Intel Xeon)."]}}